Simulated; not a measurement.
{"material": "monolayer HfSe₂ on In(101)", "family": "contacts to monolayer semiconductors", "design": {"channel": "HfSe2", "contact": "In", "face": null}, "system": "monolayer HfSe₂ on In(101)", "channel": "HfSe₂", "contact": "In", "contact_structure": "body-centred tetragonal", "contact_face": "(101)", "method": "One unstrained sheet on a slab of the contact, relaxed in r²SCAN+rVV10 by our DFT code, with 0.1 eV of Gaussian smearing, from a structure that the learned potential PET-MAD had chosen and relaxed. The free sheet's HSE06 band edges, with spin–orbit shifts from r²SCAN in VASP, are placed by the electrostatic potential at the sheet's innermost atoms. The values are the cells' weighted mean.", "check_against_measurements": {"summary": "Against published spectra of 18 monolayers on clean conductors (such as those of Bruix et al.), hole barriers were 0.20 eV off (root mean square, and 0.64 at worst), and the change from one channel to another 0.13 eV off, while three monolayer transistors' electron barriers (Xing et al. and Liu et al.) were 0.16 to 0.63 eV under the calculated ones. The change from one contact to another is much less sure: in those spectra it was 0.23 eV off, no better than predicting no change (0.20), and in devices, mostly of thicker flakes that were calculated as one sheet, it was 0.34 eV off against 0.42, a gain that rests on one laboratory's series, with only 5 of 14 large calculated changes measured at half their size or more. One more measured contact gave no result, as its relaxation didn't settle. A later comparison, with one spectrum each of MoSSe, WSSe, PtTe₂, phosphorene, arsenene and PbI₂ (such as that of Sakano et al.), was worse: their hole barriers were 0.38 eV off (0.73 for phosphorene), and a change of channel 0.41 eV, against 0.73 for predicting none. Beyond those, only the dichalcogenides of Mo and W, PtSe₂, InSe and GaSe were compared. The other properties, the metallic compounds and most of the other contacts weren't.", "properties": {"electron barrier": {"bar": "missed, with an error of 0.23 eV in a change of contact in spectra, against 0.20 for predicting no change, though it met the bar in devices and, over all the spectra, for a change of channel", "least_change_taken_as_resolved": "0.45 eV"}, "hole barrier": {"bar": "missed, with an error of 0.23 eV in a change of contact in spectra, against 0.20 for predicting no change, though it met the bar in devices and, over all the spectra, for a change of channel", "least_change_taken_as_resolved": "0.45 eV"}}, "failed": {"a barrier's change between two contacts, against spectra": "an error in a change of 0.23 eV, against a bar of 0.40 and 0.20 for predicting no change, though it beat that against devices"}}, "limits": "This is an ideal, clean and static contact to an undoped sheet, unlike a metal that is evaporated straight onto one. The free sheet's edges are moved rigidly, which leaves out the contact's screening of the gap and the mixing of their states. Barriers read from transistors can be far lower. Only pure Fe, Co and Ni have spin, and no charge density wave is looked for, though a contact's free top layer can relax into one. The sheet can shift one thin slab's work function by up to about 0.3 eV.", "caution": "Some of these results are doubtful; see the notes after them.", "definitions": "The electron barrier is the sheet's conduction edge less the Fermi level, and the hole barrier the Fermi level less its valence edge. The spacing is between the two facing planes of atoms. The work of separation parts the two without letting either relax.", "free_sheet": {"structure": "1T", "lattice_A": [3.754, 3.754], "ionisation_energy_eV": 5.908, "electron_affinity_eV": 4.772}, "values": {"electron_barrier_eV": 0.182, "hole_barrier_eV": 0.954, "work_function_of_slab_underside_eV": 3.919, "vacuum_level_change_on_adding_sheet_eV": 0.942, "rigid_work_of_separation_J_per_m2": 0.47, "spacing_between_outer_planes_A": 3.078}, "cells": [{"contact_thickness": "4 planes", "contact_strains": [0.0315, -0.0322], "area_A2": 85.45, "weight": 0.5, "values": {"electron_barrier_eV": 0.178, "hole_barrier_eV": 0.958, "work_function_of_slab_underside_eV": 3.876, "vacuum_level_change_on_adding_sheet_eV": 0.962, "rigid_work_of_separation_J_per_m2": 0.504, "spacing_between_outer_planes_A": 3.057}, "largest_force_eV_per_A": 0.031, "structure_from_learned_potential": {"cell_A": [[-1.877, 9.754, 0.0], [-7.509, -6.503, 0.0], [0.0, 0.0, 28.379]], "symbols": ["Hf", "Se", "Se", "Hf", "Se", "Se", "Hf", "Se", "Se", "Hf", "Se", "Se", "Hf", "Se", "Se", "Hf", "Se", "Se", "Hf", "Se", "Se", "In", "In", "In", "In", "In", "In", "In", "In", "In", "In", "In", "In", "In", "In", "In", "In", "In", "In", "In", "In", "In", "In", "In", "In", "In", "In", "In", "In", "In", "In", "In", "In", "In", "In", "In", "In"], "positions_A": [[-14.838, 0.105, 19.827], [-14.842, 2.273, 21.369], [-12.955, 1.189, 18.246], [-16.723, 3.352, 19.824], [-16.728, 5.521, 21.368], [-14.848, 4.447, 18.247], [-12.967, 3.359, 19.827], [-12.967, 5.522, 21.379], [-11.097, 4.442, 18.242], [-14.846, 6.61, 19.837], [-14.84, 8.779, 21.378], [-12.965, 7.688, 18.254], [-9.211, 3.354, 19.812], [-9.204, 5.516, 21.368], [-7.325, 4.444, 18.242], [-11.087, 6.602, 19.837], [-11.084, 8.772, 21.378], [-9.213, 7.678, 18.245], [-12.96, 9.86, 19.835], [-12.961, 12.034, 21.368], [-11.087, 10.93, 18.239], [-1.241, 6.692, 15.141], [-3.593, 4.411, 15.176], [-0.385, 3.506, 15.171], [-5.911, 2.047, 15.179], [-2.722, 1.225, 15.164], [0.179, 0.025, 14.973], [-5.467, -1.036, 14.992], [-2.56, -2.151, 15.182], [-4.893, -4.516, 15.172], [-2.904, 6.185, 12.354], [-5.407, 4.017, 12.354], [-2.278, 2.933, 12.354], [-7.91, 1.85, 12.354], [-4.781, 0.766, 12.354], [-1.652, -0.318, 12.354], [-7.284, -1.402, 12.354], [-4.156, -2.486, 12.354], [-6.658, -4.653, 12.354], [-4.556, 5.867, 9.713], [-7.06, 3.699, 9.713], [-3.931, 2.615, 9.713], [-2.054, 8.034, 9.713], [-6.434, 0.448, 9.713], [-3.305, -0.636, 9.713], [-1.428, 4.783, 9.713], [-5.808, -2.804, 9.713], [-0.802, 1.532, 9.713], [-6.209, 5.549, 7.0], [-8.712, 3.381, 7.0], [-5.583, 2.297, 7.0], [-3.706, 7.716, 7.0], [-8.086, 0.13, 7.0], [-4.958, -0.954, 7.0], [-3.08, 4.465, 7.0], [-7.461, -3.122, 7.0], [-2.455, 1.214, 7.0]]}, "structure_after_dft": {"cell_A": [[-1.877, 9.754, 0.0], [-7.509, -6.503, 0.0], [0.0, 0.0, 28.379]], "symbols": ["Hf", "Se", "Se", "Hf", "Se", "Se", "Hf", "Se", "Se", "Hf", "Se", "Se", "Hf", "Se", "Se", "Hf", "Se", "Se", "Hf", "Se", "Se", "In", "In", "In", "In", "In", "In", "In", "In", "In", "In", "In", "In", "In", "In", "In", "In", "In", "In", "In", "In", "In", "In", "In", "In", "In", "In", "In", "In", "In", "In", "In", "In", "In", "In", "In", "In"], "positions_A": [[-14.839, 0.104, 19.826], [-14.842, 2.272, 21.366], [-12.959, 1.189, 18.233], [-16.72, 3.353, 19.825], [-16.73, 5.523, 21.364], [-14.845, 4.443, 18.234], [-12.965, 3.356, 19.826], [-12.965, 5.522, 21.372], [-11.097, 4.446, 18.227], [-14.846, 6.604, 19.837], [-14.841, 8.776, 21.372], [-12.965, 7.689, 18.247], [-9.21, 3.354, 19.803], [-9.205, 5.513, 21.363], [-7.32, 4.446, 18.228], [-11.081, 6.603, 19.835], [-11.086, 8.773, 21.372], [-9.21, 7.685, 18.233], [-12.963, 9.865, 19.835], [-12.958, 12.034, 21.364], [-11.088, 10.93, 18.227], [-1.123, 6.591, 15.183], [-3.566, 4.384, 15.229], [-0.413, 3.361, 15.185], [-6.032, 2.159, 15.187], [-2.887, 1.156, 15.185], [0.186, 0.042, 15.105], [-5.445, -1.033, 15.121], [-2.394, -2.134, 15.191], [-4.837, -4.355, 15.192], [-2.904, 6.185, 12.378], [-5.407, 4.017, 12.378], [-2.278, 2.933, 12.378], [-7.91, 1.85, 12.378], [-4.781, 0.766, 12.378], [-1.652, -0.318, 12.378], [-7.284, -1.402, 12.378], [-4.156, -2.486, 12.378], [-6.658, -4.653, 12.378], [-4.556, 5.867, 9.691], [-7.06, 3.699, 9.691], [-3.931, 2.615, 9.691], [-2.054, 8.034, 9.691], [-6.434, 0.448, 9.691], [-3.305, -0.636, 9.691], [-1.428, 4.783, 9.691], [-5.808, -2.804, 9.691], [-0.802, 1.532, 9.691], [-6.209, 5.549, 6.968], [-8.712, 3.381, 6.968], [-5.583, 2.297, 6.968], [-3.706, 7.716, 6.968], [-8.086, 0.13, 6.968], [-4.958, -0.954, 6.968], [-3.08, 4.465, 6.968], [-7.461, -3.122, 6.968], [-2.455, 1.214, 6.968]]}}, {"contact_thickness": "5 planes", "contact_strains": [0.0315, -0.0322], "area_A2": 85.45, "weight": 0.5, "values": {"electron_barrier_eV": 0.185, "hole_barrier_eV": 0.951, "work_function_of_slab_underside_eV": 3.962, "vacuum_level_change_on_adding_sheet_eV": 0.921, "rigid_work_of_separation_J_per_m2": 0.437, "spacing_between_outer_planes_A": 3.1}, "largest_force_eV_per_A": 0.039, "structure_from_learned_potential": {"cell_A": [[-1.877, 9.754, 0.0], [-7.509, -6.503, 0.0], [0.0, 0.0, 31.101]], "symbols": ["Hf", "Se", "Se", "Hf", "Se", "Se", "Hf", "Se", "Se", "Hf", "Se", "Se", "Hf", "Se", "Se", "Hf", "Se", "Se", "Hf", "Se", "Se", "In", "In", "In", "In", "In", "In", "In", "In", "In", "In", "In", "In", "In", "In", "In", "In", "In", "In", "In", "In", "In", "In", "In", "In", "In", "In", "In", "In", "In", "In", "In", "In", "In", "In", "In", "In", "In", "In", "In", "In", "In", "In", "In", "In", "In"], "positions_A": [[-9.342, -3.07, 22.558], [-9.342, -0.899, 24.1], [-7.468, -1.992, 20.971], [-11.216, 0.192, 22.554], [-11.216, 2.362, 24.092], [-9.341, 1.261, 20.961], [-7.472, 0.184, 22.55], [-7.472, 2.355, 24.092], [-5.595, 1.278, 20.973], [-9.342, 3.436, 22.537], [-9.337, 5.599, 24.091], [-7.457, 4.529, 20.965], [-3.716, 0.188, 22.552], [-3.714, 2.355, 24.1], [-1.845, 1.271, 20.967], [-5.591, 3.444, 22.559], [-5.584, 5.612, 24.101], [-3.71, 4.52, 20.974], [-7.46, 6.692, 22.551], [-7.468, 8.859, 24.096], [-5.581, 7.777, 20.967], [-1.227, 6.674, 17.849], [-3.659, 4.45, 17.894], [-0.418, 3.546, 17.89], [-5.891, 2.044, 17.91], [-2.69, 1.267, 17.903], [0.202, 0.009, 17.707], [-5.449, -1.048, 17.723], [-2.52, -2.102, 17.884], [-4.933, -4.464, 17.896], [-2.904, 6.185, 15.07], [-5.407, 4.017, 15.07], [-2.278, 2.933, 15.07], [-7.91, 1.85, 15.07], [-4.781, 0.766, 15.07], [-1.652, -0.318, 15.07], [-7.284, -1.402, 15.07], [-4.156, -2.486, 15.07], [-6.658, -4.653, 15.07], [-4.556, 5.867, 12.39], [-7.06, 3.699, 12.39], [-3.931, 2.615, 12.39], [-2.054, 8.034, 12.39], [-6.434, 0.448, 12.39], [-3.305, -0.636, 12.39], [-1.428, 4.783, 12.39], [-5.808, -2.804, 12.39], [-0.802, 1.532, 12.39], [-6.209, 5.549, 9.73], [-8.712, 3.381, 9.73], [-5.583, 2.297, 9.73], [-3.706, 7.716, 9.73], [-8.086, 0.13, 9.73], [-4.958, -0.954, 9.73], [-3.08, 4.465, 9.73], [-7.461, -3.122, 9.73], [-2.455, 1.214, 9.73], [-5.984, -4.524, 7.0], [-0.978, -0.188, 7.0], [-7.236, 1.979, 7.0], [-3.481, -2.356, 7.0], [-2.23, 6.315, 7.0], [-6.61, -1.272, 7.0], [-4.733, 4.147, 7.0], [-1.604, 3.063, 7.0], [-4.107, 0.896, 7.0]]}, "structure_after_dft": {"cell_A": [[-1.877, 9.754, 0.0], [-7.509, -6.503, 0.0], [0.0, 0.0, 31.101]], "symbols": ["Hf", "Se", "Se", "Hf", "Se", "Se", "Hf", "Se", "Se", "Hf", "Se", "Se", "Hf", "Se", "Se", "Hf", "Se", "Se", "Hf", "Se", "Se", "In", "In", "In", "In", "In", "In", "In", "In", "In", "In", "In", "In", "In", "In", "In", "In", "In", "In", "In", "In", "In", "In", "In", "In", "In", "In", "In", "In", "In", "In", "In", "In", "In", "In", "In", "In", "In", "In", "In", "In", "In", "In", "In", "In", "In"], "positions_A": [[-9.34, -3.066, 22.622], [-9.342, -0.895, 24.161], [-7.465, -1.985, 21.025], [-11.219, 0.193, 22.615], [-11.214, 2.36, 24.154], [-9.343, 1.262, 21.017], [-7.467, 0.187, 22.611], [-7.474, 2.356, 24.155], [-5.59, 1.275, 21.025], [-9.342, 3.438, 22.591], [-9.34, 5.597, 24.155], [-7.454, 4.528, 21.021], [-3.711, 0.186, 22.613], [-3.711, 2.352, 24.162], [-1.843, 1.278, 21.021], [-5.592, 3.437, 22.623], [-5.586, 5.608, 24.162], [-3.71, 4.52, 21.034], [-7.464, 6.69, 22.615], [-7.466, 8.859, 24.159], [-5.588, 7.775, 21.023], [-1.12, 6.598, 17.927], [-3.568, 4.384, 17.964], [-0.435, 3.361, 17.935], [-6.053, 2.184, 17.936], [-2.913, 1.154, 17.939], [0.173, 0.066, 17.878], [-5.444, -1.019, 17.887], [-2.386, -2.137, 17.917], [-4.841, -4.328, 17.932], [-2.904, 6.185, 15.112], [-5.407, 4.017, 15.112], [-2.278, 2.933, 15.112], [-7.91, 1.85, 15.112], [-4.781, 0.766, 15.112], [-1.652, -0.318, 15.112], [-7.284, -1.402, 15.112], [-4.156, -2.486, 15.112], [-6.658, -4.653, 15.112], [-4.556, 5.867, 12.365], [-7.06, 3.699, 12.365], [-3.931, 2.615, 12.365], [-2.054, 8.034, 12.365], [-6.434, 0.448, 12.365], [-3.305, -0.636, 12.365], [-1.428, 4.783, 12.365], [-5.808, -2.804, 12.365], [-0.802, 1.532, 12.365], [-6.209, 5.549, 9.634], [-8.712, 3.381, 9.634], [-5.583, 2.297, 9.634], [-3.706, 7.716, 9.634], [-8.086, 0.13, 9.634], [-4.958, -0.954, 9.634], [-3.08, 4.465, 9.634], [-7.461, -3.122, 9.634], [-2.455, 1.214, 9.634], [-5.984, -4.524, 6.868], [-0.978, -0.188, 6.868], [-7.236, 1.979, 6.868], [-3.481, -2.356, 6.868], [-2.23, 6.315, 6.868], [-6.61, -1.272, 6.868], [-4.733, 4.147, 6.868], [-1.604, 3.063, 6.868], [-4.107, 0.896, 6.868]]}}], "notes_on_the_results": {"known_limit": "For monolayer HfSe₂ on In(101), the barriers depend on where in the sheet its HSE06 edges are lined up. If r²SCAN+rVV10's potential is read at the face that is away from the contact, in place of the innermost atoms, the electron barrier is about 0.11 eV lower, and the hole barrier as much higher, which is 9% of the sheet's gap. Which reading is the better is untested here, so that is an uncertainty, and not a correction. Both come from the same runs of our DFT code, and differ because the contact doesn't shift the potential evenly through the sheet.", "notes": ["in the slab's own method the sheet's conduction edge lies at +0.01 eV from the Fermi level, so with 0.1 eV of smearing electrons enter that band and hold the Fermi level there; the electron barrier uses HSE06's edge with its spin–orbit shift, which lies at +0.17 eV from that one"]}, "run_times": ["starting structure from the learned potential PET-MAD, 2 runs (57 to 66 atoms): 30 to 36 s each on 16 vCPUs (AMD EPYC).", "r²SCAN+rVV10 relaxation in our DFT code, 2 runs (57 to 66 atoms): 306 to 610 s each on 16 vCPUs (AMD EPYC, Intel Xeon).", "r²SCAN+rVV10 single point in our DFT code, 2 runs (57 to 66 atoms): 160 to 426 s each on 16 vCPUs (AMD EPYC, Intel Xeon).", "r²SCAN+rVV10 single points on the whole and its two parts in our DFT code, 2 runs (57 to 66 atoms): 253 to 330 s each on 16 vCPUs (AMD EPYC, Intel Xeon)."]}